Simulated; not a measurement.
{"formula": "Ta2CrB2", "space_group": "P4/mbm", "property": "optical response and colour of a metal", "method": {"name": "r²SCAN", "program": "dft", "known_error": "In our tests on 21 metals, its reflectance near 633 nm missed the measured one by 4 percentage points in the median, but by 19 to 28 in copper, TiN and AuAl₂, and in an earlier test by 38 in VN."}, "notes": ["The spectrum is that of independent particles, without local fields or spin–orbit coupling. The free electrons' damping isn't calculated, but taken as 0.1 eV. The transitions between bands are smeared by 0.1 eV, and their lifetimes, which would smooth peaks and dips, are left out.", "A reflectance is a flat surface's at normal incidence, and the colour is that of its mirror reflection in daylight. They and ε are means over polarisations. The film is free-standing and has that mean ε, and the sunlight is AM1.5G. The sphere is far smaller than the wavelength, and a value for a range is a mean over photon energy.", "The lowest plasmon is taken as the first energy at which ε₁ rises through zero with an ε₂ under 2, or under 5 if that zero is sharp. The strongest peak of energy loss can lie far higher. Over 8 eV ε₁ often grazes zero, so the plasmon can be many eV wide, and another zero could have counted. Its energy hasn't been tested against measurement."], "structure": {"cell": {"a": 5.916, "c": 3.223}, "sites": [["Ta", "4g", 0.1808, 0.6808, 0], ["Cr", "2b", 0, 0, 0.5], ["B", "4h", 0.3889, 0.8889, 0.5]], "relaxed_in": "r²SCAN", "starting_structure": "a calculated one from the Materials Project"}, "values": {"unscreened_plasma_energy_of_free_electrons_eV": 2.52, "least_unscreened_plasma_energy_over_polarisations_eV": 2.41, "polarisation_of_plasmon_and_onset": "along c", "lowest_plasmon_eV": 23.59, "interband_onset_eV": null, "reflectance_percent": {"450 nm": 50, "550 nm": 53, "633 nm": 53, "650 nm": 54}, "permittivity_at_633_nm": {"ε1": 4.0, "ε2": 23}, "interband_ε2": {"0.5 eV": 50, "0.75 eV": 48, "1 eV": 48, "1.25 eV": 46, "1.5 eV": 32, "2 eV": 22, "3 eV": 17, "5 eV": 12}, "colour_CIELAB": {"L*": 77, "a*": -1, "b*": 2, "C*": 2}, "sunlight_absorbed_by_an_opaque_piece_percent": 43, "daylight_through_a_10_nm_film_percent": 20, "width_of_hyperbolic_range_eV": 0.0, "absorption_of_a_small_sphere_in_water_um2_per_um3": {"400 to 700 nm": 11, "700 to 1350 nm": 3.7}, "mean_interband_ε2_from_800_to_2500_nm": 45}, "ground_state": {"method": "r²SCAN", "program": "dft", "energy_above_hull_meV_per_atom": 0, "magnetic_order": "none"}, "notes_on_the_results": {"notes": ["The free electrons' plasma energy is 2.52 eV (2.4 across c and 2.7 along c). The plasmon is given for light polarised along c, where the crystal conducts best. That polarisation's ε₁ first rises through zero at 0.33 eV, but with an ε₂ of 60 that is too damped to count as a plasmon. The lowest zero that is sharp, or has little loss, is the plasmon at 23.59 eV.", "For light polarised along c, the ε₂ of the transitions between bands is already over 1 at 0.3 eV, the lowest energy that is looked at, so no onset is given. A clear window, in which it stays under 1 just above the plasmon, is looked for only where the plasmon lies under 5 eV.", "The absorption of a small sphere of it in water has no strong, clear peak between 0.5 and 5 eV, but rises to 43 μm² per μm³ by 5 eV. The sphere's plasmon needs ε₁ near −3.5 and a small ε₂.", "From 3.84 eV to 4.68 eV, ε₁ is negative for one polarisation and positive for another, and that is the widest of several such stretches. But to count as hyperbolic it has to be larger in size than ε₂ in both, and no such range is 0.05 eV wide. Within that stretch it comes nearest at 4.31 eV, where ε is −0.72 + 14i across c and 0.91 + 18i along c."]}, "run_times": {"this_property": ["r²SCAN single point with independent-particle optics (10 atoms, 504 k-points, 68 empty bands): 8.7 min on 4 vCPUs (AMD EPYC)."]}}